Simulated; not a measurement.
{"formula": "Ga3Al", "space_group": "Cmmm", "property": "plasma frequency and Fermi velocity", "method": {"name": "r²SCAN", "program": "The DFT code and BoltzTraP2 26.3.1", "known_error": "In our tests on 28 metals, its plasma frequencies missed the measured ones by 13% in the median and were mostly too high, most of all in the magnets Fe and FeSn, at 1.7 and 2.6 times the measured."}, "notes": ["BoltzTraP2 interpolated the bands from 9537 irreducible k-points. The sums over the Fermi surface are at 300 K, without spin–orbit coupling. The plasma frequency is Drude's, unscreened. All electrons are taken to have one mean free path λ, which isn't calculated. Correlations that make electrons heavier are left out."], "structure": {"cell": {"a": 5.8, "b": 8.022, "c": 2.947}, "sites": [["Ga", "2a", 0, 0, 0], ["Ga", "4f", 0.25, 0.25, 0.5], ["Al", "2b", 0.5, 0, 0]], "relaxed_in": "r²SCAN", "starting_structure": "a calculated one from the Alexandria database"}, "values": {"plasma_frequency_eV": 11.81, "rms_fermi_velocity_1e5_m_per_s": 15.7, "resistivity_times_mean_free_path_1e-16_ohm_m2": 5.83, "lowest_plasma_frequency_eV": 11.49, "highest_plasma_frequency_eV": 12.31, "resistivity_times_mean_free_path_along_best_axis_1e-16_ohm_m2": 5.41, "resistivity_times_mean_free_path_along_worst_axis_1e-16_ohm_m2": 6.11}, "ground_state": {"method": "r²SCAN", "program": "dft", "energy_above_hull_meV_per_atom": 126, "magnetic_order": "none"}, "notes_on_the_results": {"notes": ["The plasma frequency is 12.31 eV along a, 11.61 along b and 11.49 along c, with a root mean square of 11.81. On their own k-mesh, these sums have 0.37 states per eV and atom at the Fermi level.", "The resistivity times λ is 5.41 × 10⁻¹⁶ Ω m² along a, 6.01 along b and 6.11 along c, with a harmonic mean of 5.83."]}, "run_times": {"this_property": ["r²SCAN single point with band energies, 6 runs (4 atoms, 672 k-points): from 10 s (bands at 185 k-points) to 14 s (bands at 320 k-points) on 4 vCPUs (AMD EPYC), summing to 74 s.", "r²SCAN single point with band energies, 5 runs (4 atoms, 672 k-points): from 8 s (bands at 1,233 k-points) to 13 s (bands at 3,179 k-points) on 16 vCPUs (AMD EPYC), summing to 55 s.", "BoltzTraP2, band interpolation and Boltzmann transport, 3 runs (4 atoms, 5 bands): from 11 s (185 irreducible k-points) to 15 s (1,233 irreducible k-points) on 4 vCPUs (AMD EPYC), summing to 37 s.", "BoltzTraP2, band interpolation and Boltzmann transport, 2 runs (4 atoms, 5 bands): 44 s (3,456 irreducible k-points) and 6.3 min (9,537 irreducible k-points) on 32 vCPUs (AMD EPYC).", "Together these used 4.1 vCPU-hours."]}}